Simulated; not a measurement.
{"formula": "C6H4BrClO", "space_group": "P2_1/c", "property": "electric field gradients and quadrupole couplings", "method": {"name": "r²SCAN+rVV10", "program": "dft", "known_error": "In our tests on 74 crystals, 83 quadrupole couplings of various elements lay typically 10% from the measured ones, and within 25% four times in five, though small ones can be far off."}, "notes": ["The gradients are for atoms at rest. Vzz is the tensor's principal value of largest size. A coupling is the size of eQVzz/h, for the isotope's tabulated quadrupole moment Q (Stone, IAEA, INDC(NDS)-0833, 2021). A site's number counts its element's sites in the structure's order.", "Our tests had no ²H. Where water or a CH₃, NH₃ or NH₄ group turns, a measured coupling is an average, and can be far smaller.", "The remaining notes are on the crystal's structure and ground state.", "In a crystal of molecules, the gap in r²SCAN+rVV10 was typically 35 to 45% narrower than by G₀W₀ in our tests."], "caution": "Some of these results are doubtful; see the notes after them.", "values": {"sites": {"C1": {"Vzz_1e21_V_per_m2": 1.7, "asymmetry": 0.22}, "C2": {"Vzz_1e21_V_per_m2": -3.56, "asymmetry": 0.36}, "C3": {"Vzz_1e21_V_per_m2": -2.77, "asymmetry": 0.72}, "C4": {"Vzz_1e21_V_per_m2": 2.26, "asymmetry": 0.15}, "C5": {"Vzz_1e21_V_per_m2": 2.86, "asymmetry": 0.88}, "C6": {"Vzz_1e21_V_per_m2": 2.63, "asymmetry": 0.3}, "H1": {"Vzz_1e21_V_per_m2": 2.94, "asymmetry": 0.15, "isotope": "2H", "quadrupole_coupling_size_MHz": 0.203, "highest_NQR_line_MHz": 0.16}, "H2": {"Vzz_1e21_V_per_m2": 2.83, "asymmetry": 0.1, "isotope": "2H", "quadrupole_coupling_size_MHz": 0.196, "highest_NQR_line_MHz": 0.151}, "H3": {"Vzz_1e21_V_per_m2": 2.84, "asymmetry": 0.07, "isotope": "2H", "quadrupole_coupling_size_MHz": 0.196, "highest_NQR_line_MHz": 0.151}, "H4": {"Vzz_1e21_V_per_m2": 2.88, "asymmetry": 0.06, "isotope": "2H", "quadrupole_coupling_size_MHz": 0.199, "highest_NQR_line_MHz": 0.152}, "O": {"Vzz_1e21_V_per_m2": 14.5, "asymmetry": 0.78, "isotope": "17O", "quadrupole_coupling_size_MHz": 8.95, "highest_NQR_line_MHz": 2.46}, "Br": {"Vzz_1e21_V_per_m2": 77.6, "asymmetry": 0.1, "isotope": "79Br", "quadrupole_coupling_size_MHz": 579, "highest_NQR_line_MHz": 290}, "Cl": {"Vzz_1e21_V_per_m2": 36.4, "asymmetry": 0.12, "Vzz_axis": "towards a neighbouring C", "isotope": "35Cl", "quadrupole_coupling_size_MHz": 71.9, "highest_NQR_line_MHz": 36.0}}}, "structure": {"cell": {"a": 11.375, "b": 3.997, "c": 15.197, "beta": 108.66}, "sites": [["C", "4e", 0.1363, 0.105, 0.1339], ["C", "4e", 0.1617, 0.5149, 0.7239], ["C", "4e", 0.2215, 0.0504, 0.0873], ["C", "4e", 0.2706, 0.6882, 0.7678], ["C", "4e", 0.3313, 0.6234, 0.6302], ["C", "4e", 0.3545, 0.7419, 0.7203], ["H", "4e", 0.0208, 0.2163, 0.2454], ["H", "4e", 0.0511, 0.24, 0.1002], ["H", "4e", 0.2895, 0.722, 0.3383], ["H", "4e", 0.4394, 0.6223, 0.2534], ["O", "4e", 0.0791, 0.0304, 0.2719], ["Br", "4e", 0.1829, 0.2169, 0.965], ["Cl", "4e", 0.4399, 0.6946, 0.5748]], "relaxed_in": "r²SCAN+rVV10", "starting_structure": "a measured one from the Crystallography Open Database"}, "ground_state": {"method": "r²SCAN+rVV10", "program": "dft", "energy_above_hull_meV_per_atom": 246, "magnetic_order": "none"}, "notes_on_the_results": {"notes": ["Among the atoms of Cl, Vzz lies along 2 different directions.", "By Löwdin's projections, Cl's p orbital along the axis of Vzz holds 1.26 electrons, and the two across it 1.94 each on average. These counts move charge from anions to cations, so they compare only between sites with like neighbours, and to about 0.03 electron. In our tests such counts followed large changes of a gradient, but not always those of about 10%.", "Where the asymmetry is near 1, Vzz's sign and axis say little."]}, "run_times": {"this_property": ["r²SCAN+rVV10 single point with electric field gradients (52 atoms, 60 k-points): 22 s on 16 vCPUs (Intel Xeon).", "r²SCAN+rVV10 single point (52 atoms, 60 k-points): 35 s on 16 vCPUs (Intel Xeon).", "Together these used 15 vCPU-minutes."]}}